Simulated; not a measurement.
{"property": "adsorption energy", "adsorbate": "PCl3", "adsorbate_name": "phosphorus trichloride", "adsorbate_formula": "Cl3P", "surface": "bare NiAl(110)", "series": ["Adsorption of the compounds MCl3 on bare NiAl(110), changing the central atom M", "Adsorption of PCl3 on bare silicides and aluminides, changing the compound"], "definition": "The energy of the slab with one adsorbate, less those of the relaxed clean slab and the free adsorbate, so that a negative one means binding. It has no zero-point, thermal or spin–orbit term.", "method": "Plane-wave PAW DFT, with a dipole correction and Gaussian smearing of 0.2 eV, extrapolated to none. r²SCAN+rVV10 relaxed the slabs at a cutoff of 570 eV with a shifted 2×2 mesh, and their energies are single points with a Γ-centred 3×3 mesh. rev-vdW-DF2 and vdW-DF2 each relaxed the lowest structure and its references again, with no search of its own (so a looser form may be lower in it) and with the slab scaled to its own lattice, at 510 eV (570 for vdW-DF2). The free adsorbate is in a box, at Γ with 0.01 eV of smearing. The DFT code's cutoffs are the middle of a smooth edge, and its single points have its search for lower electronic states. The slab's runs have no spin.", "slab": "The slab was cut from the bulk crystal, with 4 atomic layers. The lowest 2 are held at the bulk's places. Its cell has 32 Ni and 32 Al, and one adsorbate on one side, which is 1.08 per nm².", "search": "The learned potential PET-MAD with D3 and another learned potential proposed poses from 208 starts and 48 further moves. DFT took a few steps in 11 trials, and went on to relax 5. The search was for the whole molecule, and didn't look for its reactions, whose products may lie much lower. Starts were put in contact, so a barrier may lie between the gas and a structure here.", "known_errors": "Against 16 measured energies of NH₃ and small organic molecules on Cu, Ag, Au and Pt, r²SCAN+rVV10 failed our check. It missed them by 0.22 eV on average (31% of their mean), always binding too strongly, and changes between like cases by 0.22 eV (42%). The other methods' errors in the energies were 11% in rev-vdW-DF2, 34% in vdW-DF2 and 55% in RPBE (4 cases). None of those adsorbates had Cl or P. Against the RPA on its own structures, on Cu, Ru, Mo and TiN, r²SCAN+rVV10 bound molecules more strongly by 0.42 eV on average (44%, in 38 cases), and atoms and radicals by 0.45 eV (12%, in 17). rev-vdW-DF2 did so by 21% and 13%. In 70 random cases, two searches that were at least as thorough as this one differed by over 0.05 eV in five (by up to 1.2 eV, or about 50%), and in a sixth only one of them found a minimum with the molecule whole. So a lower structure is missed in a few per cent or more. In 25 cases, 1.3 to 2 times the area moved the energy by 0.02 eV on average (1%), and 0.19 at most. On ten metallic faces two more held layers moved CO's and O's energies by 0.06 eV on average (2%), and by 0.13 at most.", "adsorption_energy_eV": {"r²SCAN+rVV10": -1.31, "rev-vdW-DF2": -1.12, "vdW-DF2": -0.58}, "agreement": "The 3 functionals agree on the sign. They span 0.73 eV, or 56% of r²SCAN+rVV10's value.", "lower_product_from_another_start": {"about": "So in r²SCAN+rVV10 the whole adsorbate is at best metastable. The barrier to this wasn't calculated and may be high, and other products may lie lower.", "binding": "It is split into P (bonded to the surface's Al and Ni) and 3 × Cl (bonded to the surface's Al and Ni). Within the adsorbate 3 P–Cl bonds opened.", "energy_from_the_same_zero_eV": {"r²SCAN+rVV10": -4.36, "rev-vdW-DF2": -3.87, "vdW-DF2": -3.02}}, "log10_of_the_desorption_rate_per_s": {"about": "Only an estimate, which takes the binding energy for the barrier. Its prefactor of 1e16 per second is assumed, and could be off by two or three powers of ten. Each 0.1 eV of error in the energy is about another, and r²SCAN+rVV10 mostly binds too strongly, so the true rate is probably higher, and may lie outside the range. A reaction may come first.", "150 °C": {"r²SCAN+rVV10": 0, "range_over_the_functionals": [0, 9]}, "300 °C": {"r²SCAN+rVV10": 4, "range_over_the_functionals": [4, 11]}}, "in_r²SCAN+rVV10": {"geometry": {"about": "A bond here is a distance within 0.4 Å of the sum of two covalent radii, or 0.3 Å with H.", "binding": "Its P is bonded to 1 Ni of the surface.", "bonds_to_the_surface": {"adsorbate P (which had bonds to 3 Cl) to surface Ni": {"ang": [2.1], "bond_index_ICOBI": [0.46]}}, "height_of_its_lowest_P_over_the_outermost_Al_and_Ni_ang": 2.25, "its_most_changed_bonds_free_and_adsorbed_ang": {"P–Cl": [[2.055, 2.081], [2.055, 2.079], [2.056, 2.064]]}, "angles_free_and_adsorbed_deg": {"at its bonded P": [[100.6, 100.6, 100.7], [97.9, 98.4, 98.4]]}, "largest_move_in_the_slab_but_for_H_ang": {"Ni": 0.26}, "shortest_distance_to_its_periodic_images_ang": 7.17}, "parts_of_the_energy_eV": {"straining_the_slab": 0.23, "straining_the_adsorbate": 0.03, "joining_the_two_in_those_shapes": -1.57}, "rVV10's_term_within_the_whole_eV": -0.39, "bader_charges_e": {"net_on_the_adsorbate's_atoms": -0.2, "at_its_closest_bonds_before_and_after": {"adsorbate P (which had bonds to 3 Cl)": [1.64, 1.44], "surface Ni": [-1.81, -1.42]}}, "dipole_of_the_free_adsorbate_debye": 0.48, "work_function_clean_and_covered_eV": [4.87, 4.78], "d_band_centre_of_the_clean_site_from_the_fermi_level_eV": {"Ni": -1.65}, "vibrations": {"about": "Harmonic and unscaled. The slab is fixed but for atoms bonded to the adsorbate (unless 6.5 or more times as heavy as their partner), so some modes are partly the slab's. The zero-point change is with all of it fixed. The adsorbed list has only modes with over 12% of their kinetic energy on the adsorbate. Modes against the surface are rough, and those under 100 cm⁻¹ aren't listed.", "free_per_cm": [505, 486, 486, 255, 183, 183], "adsorbed_per_cm": [482, 446, 435, 294, 222, 209, 201, 173, 158, 110, 102], "change_of_zero_point_energy_on_adsorption_eV": 0.02}, "other_relaxed_structures": [{"binding": "Its P is bonded to 1 Al of the surface.", "closest_bonds": ["adsorbate P (which had bonds to 3 Cl) to surface Al, 2.60 Å"], "energy_from_the_same_zero_eV": -0.61}], "structure": {"about": "In Å, from the slab's nearest atom, with z along the outward normal.", "cell_ang": [[11.43, 0.0, 0.0], [-5.715, 8.082, 0.0], [0.0, 0.0, 27.0]], "adsorbate": ["P -0.06 0.00 2.10", "Cl -1.01 -1.57 3.07", "Cl -1.00 1.56 3.08", "Cl 1.71 -0.01 3.17"], "nearest_atoms_of_the_slab": ["Ni 0.00 0.00 0.00", "Al -1.46 -2.05 -0.10", "Al -1.47 2.05 -0.09", "Al 1.46 -2.05 -0.10", "Al 1.46 2.05 -0.10", "Ni 2.90 0.00 -0.26", "Ni -2.90 0.00 -0.27", "Ni 0.00 -4.04 -0.27", "Ni 0.00 4.04 -0.27", "Al -1.42 0.00 -2.13"]}}, "as_the_other_functionals_relaxed_it": {"rev-vdW-DF2": {"lattice_longer_by_percent": 0.8, "bond_from_its_P_to_Ni_ang": 2.13}, "vdW-DF2": {"lattice_longer_by_percent": 2.8, "bond_from_its_P_to_Ni_ang": 2.23}}, "orbital_levels_from_the_vacuum_eV": {"about": "An empty level within 1.2 eV of the vacuum is left out.", "r²SCAN+rVV10": {"free_adsorbate": {"highest_filled": -7.31, "lowest_empty": -2.1}}}, "runs_below": "They are those on the slab with its adsorbate, and any that ran out of memory. The references' had like inputs, and are left out with their warnings. The first steps were stopped after six on purpose, which the DFT code can call a failure.", "run_times": ["relaxations with a learned potential, and not DFT (68 atoms): 6 s on one shared H100.", "search for poses with the learned potential PET-MAD-S 1.6.0 and D3 (68 atoms): 822 s on 16 vCPUs (AMD EPYC).", "r²SCAN+rVV10 first steps from several poses in the DFT code, 4 runs (68 atoms): 224 to 574 s each on 8 vCPUs (AMD EPYC, Intel Xeon).", "r²SCAN+rVV10 relaxation, 2 runs (68 atoms): 211 to 223 s each on 8 vCPUs (AMD EPYC).", "r²SCAN+rVV10 forces at displaced structures, for vibrations, in the DFT code (68 atoms): 3,147 s on 8 vCPUs (Intel Xeon).", "r²SCAN+rVV10 single point, 3 runs (68 atoms): 341 to 448 s each on 8 vCPUs (AMD EPYC, Intel Xeon).", "rev-vdW-DF2 relaxation, 2 runs (68 atoms): 114 to 126 s each on 8 vCPUs (Intel Xeon).", "rev-vdW-DF2 single point, 2 runs (68 atoms): 76 to 86 s each on 8 vCPUs (AMD EPYC, Intel Xeon).", "vdW-DF2 relaxation, 2 runs (68 atoms): 82 to 421 s each on 8 vCPUs (AMD EPYC, Intel Xeon).", "vdW-DF2 single point, 2 runs (68 atoms): 82 to 122 s each on 8 vCPUs (AMD EPYC)."]}